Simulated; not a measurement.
{"material": "amorphous La₇₆Ba₁₈Hf₆ oxide", "nominal_atomic_percent": {"Ba": 7.38, "Hf": 2.46, "La": 31.15, "O": 59.02}, "how_its_cells_were_made": "The learned potential PET-MAD-S 1.6 cooled 6 melts of about 100 atoms (starting temperature 3800 to 4000 K) at 84 to 87 K/ps, with its pressure corrected to DFT's, to 45% of their starting temperature, and then to 300 K in a few ps. VASP, in r²SCAN+rVV10 without spin, then relaxed each glass's atoms and volume at 0 K. Springs kept the hot anions from pairing. So fast a quench leaves more disorder than a real glass has, and the composition may really crystallise or unmix.", "cells": 6, "density": {"method": "The volume that VASP's r²SCAN+rVV10 gave after the learned potential's quench.", "known_error": "It was 4% from the measured density (root mean square) in 45 oxide glasses and dense films.", "g_per_cm3": 6.19}, "thermal_conductivity": {"method": "Calculated by the harmonic theory of Allen and Feldman, in r²SCAN+rVV10 without spin, by our plane-wave PAW DFT code. That relaxed each cell's atoms again at its volume, to 0.003 eV/Å, and found its force constants by perturbation theory, at 500 eV and Γ. They were interpolated to 4×4×4 wavevectors, with the long-ranged forces of the Born charges. A mode's diffusivity sums its couplings to the others by the heat flux, and we gave that sum's delta function a Gaussian's standard deviation of 0.72 to 0.76 meV, which is four spacings of the lower half of the modes. The modes have Bose–Einstein statistics, and the structure is frozen at every temperature. Anharmonicity, the long free paths of sound waves, any electrons' heat and a film's interfaces are left out.", "known_error": "It usually reads low, and it failed its check on films. For about 55 bulk oxide glasses at room temperature, it gave a median 0.8 of the measured value, and 0.65 to 1.1 for eight in ten. About a quarter of those were measured as diffusivities, which we multiplied by our own heat capacities. For 19 oxide and nitride films the median was 0.8 too, but that range was 0.5 to 1.6, and it predicted the changes between one laboratory's films no better than assuming none. In–Zn and In–Ga–Zn oxides read 0.45 to 0.75, and no oxide of Hf or Zr could be checked. Other temperatures are nearly unchecked, and the cold values can be much lower still, as Si₃N₄'s was at 100 K.", "numerical_tests": "In tests on three to fourteen oxide cells each, other k-points, a higher cutoff or HSE06 moved the value at 300 K by under 2%. Twice the atoms moved Al₂O₃'s by 2%, and SiO₂'s by −1 ± 8%. VASP's force constants, with our own sum, agreed within 3% in two cells.", "cautions": ["Some of these results are doubtful; see the notes after them."], "at_300_k_w_per_m_k": 0.68, "its_standard_error_over_the_cells": 0.009, "by_cell_at_300_k_w_per_m_k": {"1": 0.651, "2": 0.704, "3": 0.707, "4": 0.676, "5": 0.659, "6": 0.683}, "thermal_diffusivity_at_300_k_mm2_per_s": 0.341, "by_temperature_w_per_m_k": {"100 K": 0.427, "150 K": 0.541, "200 K": 0.61, "250 K": 0.653, "300 K": 0.68, "400 K": 0.711, "500 K": 0.727, "600 K": 0.737}, "notes_on_the_results": {"cautions": ["In cells 1 and 3, the Bragg reflections are near or over our limit for a glass, so there may be some crystalline order.", "In cells 2, 4 and 6, some interpolated modes away from Γ are imaginary, and are left out."]}}, "minimum_thermal_conductivity": {"method": "Cahill and Pohl's formula, for comparison, with the speeds of sound from Voigt's averages of VASP's r²SCAN+rVV10 elastic constants. For those a learned potential proposed how the ions follow a strain.", "known_error": "For about 75 oxides and nitrides, the value at 300 K was a median 1.0 times the measured one, and 0.7 to 1.6 for eight in ten. Such cells' Young's moduli average about a fifth under the measured ones, so the speeds are probably a tenth low.", "longitudinal_and_transverse_speeds_km_per_s": [4.0, 2.04], "at_300_k_w_per_m_k": 0.62, "at_high_temperature_w_per_m_k": 0.65}, "thermodynamics": {"method": "Our harmonic sums over the same r²SCAN+rVV10 modes of our DFT code, at constant volume.", "known_error": "They weren't checked against measurements. They leave out anharmonicity, expansion, the glass transition and the configurational entropy.", "heat_capacity_j_per_g_k": {"100 K": 0.176, "150 K": 0.239, "200 K": 0.28, "250 K": 0.305, "300 K": 0.322, "400 K": 0.341, "500 K": 0.351, "600 K": 0.357}, "vibrational_entropy_at_300_k_j_per_k_and_mole_of_atoms": 28.2, "zero_point_energy_mev_per_atom": 45.9}, "vibrations": {"method": "Our sums over the same harmonic r²SCAN+rVV10 modes and Allen–Feldman diffusivities of our DFT code, with the cells pooled. A participation ratio is 1 where all atoms share a mode's energy equally.", "known_error": "They weren't checked against measurements. In four cells of various glasses, VASP's wavenumbers agreed within about 5 cm⁻¹ (root mean square). So small a cell describes the lowest band poorly, and overstates a localised mode's participation ratio.", "columns": ["per cent of the modes", "their mean diffusivity in mm²/s", "per cent of the conductivity at 300 K", "their mean participation ratio at Γ", "per cent of the infrared intensity at Γ, by the Born charges of every cell"], "by_wavenumber_per_cm": {"0 to 50": [4.5, 0.673, 10.3, 0.24, 0.5], "50 to 100": [14.3, 0.468, 22.4, 0.28, 2.1], "100 to 150": [13.8, 0.394, 17.8, 0.34, 4.7], "150 to 200": [12.1, 0.286, 11.0, 0.39, 12.2], "200 to 250": [10.8, 0.252, 8.3, 0.37, 22.4], "250 to 300": [11.1, 0.294, 9.6, 0.34, 27.8], "300 to 350": [10.0, 0.283, 7.9, 0.33, 14.9], "350 to 400": [7.0, 0.237, 4.3, 0.3, 6.5], "400 to 450": [3.7, 0.214, 1.9, 0.23, 2.4], "450 to 500": [4.5, 0.259, 2.6, 0.29, 2.3], "500 to 550": [4.4, 0.297, 2.7, 0.25, 2.2], "550 to 600": [2.5, 0.234, 1.1, 0.17, 1.1], "600 to 650": [0.5, 0.13, 0.1, 0.08, 0.5], "650 to 700": [0.6, 0.004, 0.0, 0.04, 0.2], "700 to 750": [0.2, 0.003, 0.0, 0.03, 0.1], "750 to 800": [0.1, 0.003, 0.0, 0.02, 0.0]}}, "dielectric_response": {"method": "Perturbation theory in r²SCAN+rVV10 by our DFT code, on a shifted 2×2×2 mesh, with the ions' part from the harmonic modes at Γ. One soft mode can dominate that part in a cell, so these are medians over every cell.", "known_error": "These weren't themselves checked against measurements. In 356 oxide cells both constants were a median 2% above those of a method in VASP, whose static constant erred by about 25% against measured oxides. That one was 1.6 to 1.8 times too high for five of nine films with much La or Zr, and only 0.4 to 0.6 of the four highest measured constants, those of Nb₂O₅, SrTa₂O₆, LaLuO₃ and a bismuth borate.", "electronic_dielectric_constant": 4.15, "static_dielectric_constant": 24.8, "mean_born_charges_e": {"Ba": 2.72, "Hf": 4.5, "La": 4.0, "O": -2.64}}, "run_times": ["r²SCAN+rVV10 relaxation, perturbation theory with a field and Allen–Feldman sums in our DFT code, 6 runs (98 to 102 atoms): 838 to 999 s each on 16 vCPUs (AMD EPYC)."]}